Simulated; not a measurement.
{"formula": "Ti3AlC2", "space_group": "P6_3/mmc", "property": "the elastic constants, and the bulk, shear and Young's moduli, in a hybrid", "method": {"name": "small strains in a hybrid, starting from the crystal as relaxed in PBE0", "program": "dft", "run_in": "PBE0", "as_run": ["The DFT code strained the relaxed crystal in PBE0. Its stresses are corrected for a coarse k-mesh by runs of r²SCAN. r²SCAN has next to no gap there, so that correction is rough. With unscreened exchange a metal's shear constants may be further off."], "in_general": "The crystal is strained slightly along each independent direction, in the hybrid that relaxed it and its own magnetic order. Each cell's atoms are relaxed on a coarse k-mesh, and r²SCAN's change of stress on a fine one corrects for that, except in a magnetic or correlated insulator, or where a strain nearly closes r²SCAN's gap. The moduli are Hill's means at 0 K. The DFT code relaxes the crystal and each strained cell's atoms, and gives the stresses. Our own scripts combine them and fit the constants.", "caveats": ["Those differ slightly, which adds to the error of any difference between the runs, and can by itself fail a check."]}, "caution": "Some of these results are doubtful; see the notes after them.", "values": {"bulk_modulus_in_GPa": 180, "shear_modulus_in_GPa": 151, "Young's_modulus_in_GPa": 353}, "structure": {"cell": {"a": 3.055, "c": 18.502}, "sites": [["Ti", "2a", 0, 0, 0], ["Ti", "4f", "1/3", "2/3", 0.1271], ["Al", "2b", 0, 0, 0.25], ["C", "4f", "1/3", "2/3", 0.5695]], "relaxed_in": "PBE0", "starting_structure": "a calculated one from the Materials Project"}, "notes_on_the_results": {"notes": ["The DFT code strained the relaxed crystal in PBE0. Its stresses are corrected for a coarse k-mesh by runs of r²SCAN. r²SCAN has next to no gap there, so that correction is rough. With unscreened exchange a metal's shear constants may be further off.", "Elastic constants in GPa (atoms relaxed under strains of about 2%, x along a and y in the plane of a and b): C₁₁ = 413, C₁₂ = 80.9, C₁₃ = 73.9, C₃₃ = 342, C₄₄ = 139.", "A polycrystal, by Hill's mean: bulk modulus 180 GPa, shear modulus 151 GPa, Young's modulus 353 GPa, Poisson's ratio 0.17.", "With 162 k-points on the coarse mesh in place of 128, the bulk and shear moduli are 180 and 149 GPa, and single strains' stiffnesses move by up to 2%.", "Held at the hybrid's lattice and not its own, and with its atoms relaxed, r²SCAN gives a bulk modulus of 180 GPa and a shear modulus of 143 GPa."], "on_the_method": {"caveats": ["With 162 k-points on the coarse mesh in place of 128, the bulk and shear moduli are 180 and 149 GPa, and single strains' stiffnesses move by up to 2%."]}}, "run_times": {"this_calculation": ["r²SCAN relaxation in a fixed cell for the elastic constants, 5 runs (12 atoms, 1,444 k-points): from 12 s to 2.0 min (both of those: 4 steps) on 16 vCPUs, summing to 4.0 min.", "PBE0 relaxation in a fixed cell for the elastic constants, 4 runs (12 atoms, 128 k-points): from 1.8 min (3 steps) to 3.8 min (4 steps) on 16 vCPUs, summing to 12 min.", "r²SCAN single point for the elastic constants, 8 runs (12 atoms): from 12 s (128 k-points) to 21 s (162 k-points) on 4 vCPUs (Intel Xeon), summing to 2.2 min.", "r²SCAN single point for the elastic constants, 3 runs (12 atoms, 1,444 k-points): 8 to 15 s each on 16 vCPUs, summing to 33 s.", "r²SCAN single point for the elastic constants (12 atoms, 1,444 k-points): 29 s on 4 vCPUs (Intel Xeon).", "PBE0 single point for the elastic constants, 4 runs (12 atoms, 162 k-points): 53 s to 2.5 min each on 16 vCPUs, summing to 7.9 min.", "Together these used 6.8 vCPU-hours."]}}